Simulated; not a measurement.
{"formula": "Nb4Ir5Ga", "space_group": "Pmmm", "property": "relaxed structure and formation energy", "method": {"name": "r²SCAN", "program": "dft", "known_error": "On alloys and other crystals with few anions or none in our tests, it missed measured formation enthalpies by 0.05 eV per atom and volumes by 1.5% on average. Its competing phases and elements may have used any of our builds. Put on one zero, their energies agreed within 0.13 meV per atom in nine of ten, but about one magnetic run in fifty ended in another state."}, "notes": ["A learned potential took the relaxation's first steps, and DFT finished it. No distortion of lower symmetry was looked for, except any that an order of spins or orbitals brings, so the crystal may be unstable against one.", "The values with spin–orbit coupling rest on a further run, with no atom moved. All the others leave it out.", "The hull is built from a list of measured and predicted phases of these elements, in the same method. Most of those were relaxed by a learned potential and then loosely by DFT, which in a few left the potential's cell as it was.", "In our tests the cohesive energies of 22 transition metals missed by 0.4 eV per atom on average, and a compound carries its elements' errors in proportion.", "The states at the Fermi level are averaged over about 0.1 eV.", "A label such as Nb1 counts that element's sites, in the structure's order.", "The formation energy is relative to bcc Nb, fcc Ir and α-Ga.", "Our list of phases has no other structure of this formula, so none was compared."], "structure": {"cell": {"a": 2.864, "b": 3.8, "c": 14.291}, "sites": [["Nb", "2q", 0, 0, 0.0982], ["Nb", "2q", 0, 0, 0.3024], ["Ir", "1f", 0.5, 0.5, 0], ["Ir", "2t", 0.5, 0.5, 0.2011], ["Ir", "2t", 0.5, 0.5, 0.4043], ["Ga", "1c", 0, 0, 0.5]], "relaxed_in": "r²SCAN", "before_relaxation": {"source": "a calculated one from the Alexandria database", "space_group": "Pmmm", "cell": {"a": 2.876, "b": 3.848, "c": 14.383}, "sites": [["Nb", "2q", 0, 0, 0.099], ["Nb", "2q", 0, 0, 0.3025], ["Ir", "1f", 0.5, 0.5, 0], ["Ir", "2t", 0.5, 0.5, 0.2009], ["Ir", "2t", 0.5, 0.5, 0.4041], ["Ga", "1c", 0, 0, 0.5]]}}, "values": {"formation_energy_eV_per_atom": -0.554, "energy_above_hull_meV_per_atom": 69, "cohesive_energy_eV_per_atom": 6.97, "band_gap_eV": 0.0, "states_at_fermi_level_per_eV_per_atom": 0.67, "unenhanced_sommerfeld_coefficient_mJ_per_K2_per_mol_of_atoms": 1.57, "density_g_per_cm3": 14.98, "volume_Å3_per_atom": 15.55, "magnetic_order": "none", "formation_energy_with_spin_orbit_eV_per_atom": -0.546, "band_gap_with_spin_orbit_eV": 0.0, "states_at_fermi_level_with_spin_orbit_per_eV_per_atom": 0.69, "dimensions_of_bonding": 3, "is_polar": false, "nearest_neighbours_Å": {"Ir–Ga": 2.74, "Ir–Ir": 2.74, "Nb–Ir": 2.76}, "neighbours": {"Nb1": "8 Ir (4 at 2.76 and 4 at 2.80 Å) and 4 Nb (1 at 2.81, 2 at 2.86 and 1 at 2.92 Å) [cuboctahedron]", "Nb2": "8 Ir (4 at 2.78 and 4 at 2.79 Å), 1 Ga at 2.82 Å and 3 Nb (2 at 2.86 and 1 at 2.92 Å) [cuboctahedron]", "Ir1": "8 Nb at 2.76 Å and 4 Ir (2 at 2.86 and 2 at 2.87 Å) [cuboctahedron]", "Ir2": "8 Nb (4 at 2.78 and 4 at 2.80 Å) and 4 Ir (2 at 2.86, 1 at 2.87 and 1 at 2.90 Å) [cuboctahedron]", "Ir3": "4 Ir (1 at 2.74, 2 at 2.86 and 1 at 2.90 Å), 4 Ga at 2.74 Å and 4 Nb at 2.79 Å [cuboctahedron]", "Ga": "8 Ir at 2.74 Å, 2 Nb at 2.82 Å and 2 Ga at 2.86 Å [cuboctahedron]"}, "lowest_mixture_of_other_formulas": [{"formula": "NbIr", "space_group": "Cmcm", "share_of_atoms": 0.5, "formation_energy_eV_per_atom": -0.59}, {"formula": "NbIrGa", "space_group": "P-62m", "share_of_atoms": 0.3, "formation_energy_eV_per_atom": -0.635, "structure_is_from": "OQMD"}, {"formula": "NbIr3", "space_group": "P6_3/mmc", "share_of_atoms": 0.2, "formation_energy_eV_per_atom": -0.687, "structure_is_by_analogy": true}], "energy_above_that_mixture_meV_per_atom": 69}, "notes_on_the_results": {"notes": ["The NbIr₃ in the mixture lies 9 meV per atom below a measured form, which is in space group Pm-3m (COD 1538111).", "No lower state came from starting with parallel or opposed spins."]}, "run_times": {"relaxation_and_ground_state": ["The learned potential PET-MAD, first guess at the structure, which DFT may not use (10 atoms): 11 s on 4 vCPUs (Intel Xeon).", "r²SCAN single point, 10 runs (10 atoms): from 7 s (240 k-points, light settings) to 19 s (588 k-points) on 4 vCPUs (AMD EPYC), summing to 2.3 min.", "r²SCAN single point, 2 runs (20 atoms, spin-polarised, light settings): 13 s (120 k-points) and 17 s (100 k-points) on 16 vCPUs (AMD EPYC).", "r²SCAN relaxation, 2 runs (10 atoms): 18 s (252 k-points, 8 steps) and 19 s (588 k-points, 5 steps) on 16 vCPUs (AMD EPYC).", "r²SCAN single point with band energies (10 atoms, 280 k-points, bands at 274 k-points): 14 s on 16 vCPUs (AMD EPYC).", "r²SCAN single point with density of states (10 atoms, 126 k-points, 1,008-point k-mesh for the density of states): 13 s on 16 vCPUs (AMD EPYC).", "r²SCAN+SOC single point with density of states (10 atoms, 126 k-points, 1,008-point k-mesh for the density of states): 35 s on 16 vCPUs (AMD EPYC).", "Together these used 44 vCPU-minutes."]}}